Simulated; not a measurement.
{"formula": "MnRh2Al8", "space_group": "Immm", "property": "magnetic moments under pressure", "method": {"name": "r²SCAN, from cells of slightly less and more volume with the shape and atoms relaxed, at 0 K", "program": "dft", "known_error": "In our tests of r²SCAN on three strongly magnetic metals, the net moment's fall with pressure was within 12% of the measured one in two of them, but three times too small in YFe₂, and in 29 crystals whose d ln m/d ln V was 1 or more, another meta-GGA found no magnetic order in half, and typically differed by a factor of two in the rest."}, "notes": ["The remaining notes are on the crystal's structure and ground state.", "r²SCAN can give a metal moments that are too large, or that the real one lacks, and can choose the wrong order."], "structure": {"cell": {"a": 3.956, "b": 7.33, "c": 11.187}, "sites": [["Mn", "2a", 0, 0, 0], ["Rh", "4i", 0, 0, 0.3031], ["Al", "4h", 0, 0.1907, 0.5], ["Al", "4j", 0.5, 0, 0.148], ["Al", "8l", 0, 0.2755, 0.1586]], "relaxed_in": "r²SCAN", "starting_structure": "a calculated one from the Alexandria database"}, "values": {"log_moment_slope_with_log_volume": 1.93, "hydrostatic_bulk_modulus_GPa": 130}, "ground_state": {"method": "r²SCAN", "program": "dft", "energy_above_hull_meV_per_atom": 25, "magnetic_order": "antiferromagnetic"}, "notes_on_the_results": {"notes": ["With 2% less and more volume (steps of 0.02 in ln V), and the shape and atoms relaxed, in the same magnetic order, the pressure changes by +2.71 and −2.48 GPa, which is a bulk modulus of 130 GPa. Each 1% of volume changes a by 0.24%, b by 0.41% and c by 0.35%.", "The integral of the spin density's size, which is 0.32 μB per atom, changes by −3.83% when squeezed and by +3.89% when stretched, so d ln m/d ln V is 1.93."]}, "run_times": {"this_property": ["r²SCAN relaxation in a fixed cell, 9 runs (22 atoms, 320 k-points, spin-polarised): from 25 s (2 steps) to 79 s (4 steps) on 16 vCPUs, summing to 8.1 min."]}}